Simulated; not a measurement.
{"formula": "Zr8Co2C", "space_group": "C2/m", "property": "electric field gradients and quadrupole couplings", "method": {"name": "r²SCAN", "program": "dft", "known_error": "In our tests on 74 crystals, 83 quadrupole couplings of various elements lay typically 10% from the measured ones, and within 25% four times in five, though small ones can be far off."}, "notes": ["The gradients are for atoms at rest. Vzz is the tensor's principal value of largest size. A coupling is the size of eQVzz/h, for the isotope's tabulated quadrupole moment Q (Stone, IAEA, INDC(NDS)-0833, 2021). A site's number counts its element's sites in the structure's order.", "The remaining notes are on the crystal's structure and ground state.", "r²SCAN puts the magnetic metals Cr, Fe and Co too low in energy beside many of their compounds, so one that has been made can seem unstable, most of all where that element is among its competing phases."], "caution": "Some of these results are doubtful; see the notes after them.", "values": {"sites": {"Zr1": {"Vzz_1e21_V_per_m2": 7.14, "asymmetry": 0.07, "isotope": "91Zr", "quadrupole_coupling_size_MHz": 30.4, "highest_NQR_line_MHz": 9.11}, "Zr2": {"Vzz_1e21_V_per_m2": -5.76, "asymmetry": 0.7, "isotope": "91Zr", "quadrupole_coupling_size_MHz": 24.5, "highest_NQR_line_MHz": 6.82}, "Zr3": {"Vzz_1e21_V_per_m2": 2.38, "asymmetry": 0.25, "isotope": "91Zr", "quadrupole_coupling_size_MHz": 10.1, "highest_NQR_line_MHz": 3.01}, "Zr4": {"Vzz_1e21_V_per_m2": 10.3, "asymmetry": 0.26, "isotope": "91Zr", "quadrupole_coupling_size_MHz": 43.7, "highest_NQR_line_MHz": 13.0}, "Co": {"Vzz_1e21_V_per_m2": 6.51, "asymmetry": 0.44, "Vzz_axis": "along b", "isotope": "59Co", "quadrupole_coupling_size_MHz": 66.1, "highest_NQR_line_MHz": 13.9}, "C": {"Vzz_1e21_V_per_m2": 0.89, "asymmetry": 0.17}}}, "structure": {"cell": {"a": 16.114, "b": 3.314, "c": 7.923, "beta": 95.34}, "sites": [["Zr", "4i", 0.0926, 0, 0.542], ["Zr", "4i", 0.1479, 0, 0.9854], ["Zr", "4i", 0.2874, 0, 0.6647], ["Zr", "4i", 0.4852, 0, 0.8028], ["Co", "4i", 0.3243, 0, 0.2563], ["C", "2a", 0, 0, 0]], "relaxed_in": "r²SCAN", "starting_structure": "a calculated one from the Alexandria database"}, "ground_state": {"method": "r²SCAN", "program": "dft", "energy_above_hull_meV_per_atom": 50, "magnetic_order": "none"}, "notes_on_the_results": {"notes": ["By Löwdin's projections, Co's d orbitals hold 7.92 electrons, and dxy + dx²−y² − (dxz + dyz)/2 − dz² is −0.01, with z along the axis of Vzz. These counts move charge from anions to cations, so they compare only between sites with like neighbours, and to about 0.03 electron. A positive imbalance makes Vzz more positive, but uneven p orbitals, which aren't counted, often outweigh it.", "At Zr1, Zr2, Zr3, Zr4 and C, a coarser mesh of k-points may change the gradient by up to a quarter, or by 0.04 × 10²¹ V/m² where it is small."]}, "run_times": {"this_property": ["r²SCAN single point with electric field gradients, 2 runs (11 atoms): 15 s (960 k-points) and 19 s (450 k-points) on 16 vCPUs (AMD EPYC).", "r²SCAN single point (11 atoms, 450 k-points): 20 s on 16 vCPUs (AMD EPYC).", "Together these used 14 vCPU-minutes."]}}